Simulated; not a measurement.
{"formula": "BaGa2SiSe6", "space_group": "P1", "property": "electric field gradients and quadrupole couplings", "method": {"name": "r²SCAN+rVV10", "program": "dft", "known_error": "In our tests on 74 crystals, 83 quadrupole couplings of various elements lay typically 10% from the measured ones, and within 25% four times in five, though small ones can be far off."}, "notes": ["The gradients are for atoms at rest. Vzz is the tensor's principal value of largest size. A coupling is the size of eQVzz/h, for the isotope's tabulated quadrupole moment Q (Stone, IAEA, INDC(NDS)-0833, 2021). A site's number counts its element's sites in the structure's order.", "The remaining notes are on the crystal's structure and ground state.", "The gap in r²SCAN+rVV10 is typically 20 to 30% too narrow, by our tests."], "caution": "Some of these results are doubtful; see the notes after them.", "structure": {"cell": {"a": 6.411, "b": 6.518, "c": 6.644, "alpha": 98.99, "beta": 103.7, "gamma": 98.1}, "sites": [["Ba", "1a", 0, 0, 0], ["Ga", "1a", 0.5352, 0.395, 0.8318], ["Ga", "1a", 0.7988, 0.5354, 0.423], ["Si", "1a", 0.3809, 0.8255, 0.5637], ["Se", "1a", 0.1252, 0.5983, 0.2958], ["Se", "1a", 0.244, 0.131, 0.5821], ["Se", "1a", 0.4367, 0.7412, 0.8892], ["Se", "1a", 0.5724, 0.2576, 0.1487], ["Se", "1a", 0.6999, 0.8804, 0.4719], ["Se", "1a", 0.8844, 0.4487, 0.7651]], "relaxed_in": "r²SCAN+rVV10", "starting_structure": "a calculated one from the Materials Project"}, "values": {"sites": {"Ba": {"Vzz_1e21_V_per_m2": -1.62, "asymmetry": 0.99, "isotope": "137Ba", "quadrupole_coupling_size_MHz": 9.25, "highest_NQR_line_MHz": 5.33}, "Ga1": {"Vzz_1e21_V_per_m2": -2.92, "asymmetry": 0.49, "Vzz_axis": "at 27° to its shortest bond (to Se)", "isotope": "69Ga", "quadrupole_coupling_size_MHz": 12.1, "highest_NQR_line_MHz": 6.27}, "Ga2": {"Vzz_1e21_V_per_m2": 3.02, "asymmetry": 0.92, "Vzz_axis": "at 74° to its shortest bond (to Se)", "isotope": "69Ga", "quadrupole_coupling_size_MHz": 12.5, "highest_NQR_line_MHz": 7.08}, "Si": {"Vzz_1e21_V_per_m2": 0.41, "asymmetry": 0.26}, "Se1": {"Vzz_1e21_V_per_m2": -24.5, "asymmetry": 0.86}, "Se2": {"Vzz_1e21_V_per_m2": -25.4, "asymmetry": 0.77}, "Se3": {"Vzz_1e21_V_per_m2": -25.7, "asymmetry": 0.64}, "Se4": {"Vzz_1e21_V_per_m2": -22.6, "asymmetry": 0.7}, "Se5": {"Vzz_1e21_V_per_m2": -25.9, "asymmetry": 0.73}, "Se6": {"Vzz_1e21_V_per_m2": -24.2, "asymmetry": 0.43}}}, "ground_state": {"method": "r²SCAN+rVV10", "program": "dft", "energy_above_hull_meV_per_atom": 0, "magnetic_order": "none"}, "notes_on_the_results": {"notes": ["By Löwdin's projections, Ga1's p orbital along the axis of Vzz holds 0.61 electrons, and the two across it 0.58 each on average; Ga2's p orbital along the axis of Vzz holds 0.56 electrons, and the two across it 0.60 each on average. These counts move charge from anions to cations, so they compare only between sites with like neighbours, and to about 0.03 electron. In our tests an imbalance of under 0.2 electron followed the gradient poorly.", "Where the asymmetry is near 1, Vzz's sign and axis say little."]}, "run_times": {"this_property": ["r²SCAN+rVV10 single point with electric field gradients (10 atoms, 168 k-points): 21 s on 16 vCPUs (AMD EPYC).", "r²SCAN+rVV10 single point (10 atoms, 168 k-points): 32 s on 16 vCPUs (AMD EPYC).", "Together these used 14 vCPU-minutes."]}}